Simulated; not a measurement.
{"title": "H₂O breaking the Si–N back bond of (*N)₂Si(OH)₂, on β-Si₃N₄(0001) with 6.0 OH and 6.0 NH per nm² (after 1 H₂O)", "sort": "cleavage of a back bond", "process": "chemical etching, by neutral molecules or atoms in a vacuum, with no ions, light or solvent", "equation": "(*N)₂Si(OH)₂ + H₂O(g) → (*N)Si(OH)₃ + *NH", "notation": "A star marks an atom that is bound to the rest of the solid, a dot a dangling bond, and (g) one molecule or atom in the gas.", "surface": "β-Si₃N₄(0001) with 6.0 OH and 6.0 NH per nm². The surface had already been through (*N)₂(*NH)Si(OH) + H₂O(g) → (*N)₂Si(OH)₂···*NH₂. Each earlier step gave the lowest such product that a search found, whatever its barrier. The reacting atom also has a dative bond to *NH₂, which the step's equation leaves out.", "molecules": ["H₂O, water"], "series": [{"series": "A molecule breaks one of a surface atom's bonds (the etchant: H₂O; the surface: β-Si₃N₄(0001) with 6.0 OH and 6.0 NH per nm²; the site: 1; the bond: to *N (a back bond); the atom's end groups: (OH)₂; the atom's bonds to the solid: 2; the earlier steps: 1 × H₂O)", "what_changes": "the proton's relay", "here": "none"}, {"series": "A molecule breaks one of a surface atom's bonds (the etchant: H₂O; the proton's relay: none; the atom's end groups: (OH)₂; the atom's bonds to the solid: 2; the earlier steps: 1 × H₂O; the kind of bond: one to the solid)", "what_changes": "the surface and its site, and where an atom has unlike bonds the one that breaks", "here": "β-Si₃N₄(0001) with 6.0 OH and 6.0 NH per nm²; site 1; (*N)₂Si(OH)₂; bond to *N (a back bond)"}, {"series": "A molecule breaks one of a surface atom's bonds (the etchant: H₂O; the proton's relay: none; the surface: β-Si₃N₄(0001) with 6.0 OH and 6.0 NH per nm²; the site: 1; the atom's end groups at first: (OH); the kind of bond: one to the solid; the earlier steps' gas: H₂O)", "what_changes": "the number of earlier steps on that atom, and where an atom has unlike bonds the one that breaks", "here": "1, (*N)₂Si(OH)₂, bond to *N (a back bond)"}], "method": {"slab": "The slab was cut from the bulk crystal, with five atomic planes. Its lowest layers are held at the bulk's places, and their cut bonds are capped with H. Its top was annealed with the learned potential PET-MAD-S 1.6, and r²SCAN+rVV10 then chose among several forms. For this record DFT relaxed all but the 60 held atoms of the slab's 153 (Si₄₅N₆₀H₃₈O₁₀), in a periodic cell of 13.16 by 13.16 Å at 120° (1.50 nm²) that is 25 Å high. The cell's sides and the held atoms' places were set beforehand, with our DFT code, another plane-wave PAW code.", "dft": "Plane-wave PAW DFT in VASP 6.6.1, with a cutoff of 500 eV, the Γ point alone, Gaussian smearing of 0.01 eV and a dipole correction. Each gas is one molecule in a box, at the same cutoff. The PAW datasets are VASP's H_GW, N_GW_new, O_GW_new and Si, whose projectors are applied in real space on slabs. Structures were converged on r²SCAN+rVV10's own forces, to 0.03 eV/Å unless a doubt says otherwise, by our optimiser, in which a learned potential only chooses the next point. Each energy is then a single point from a fresh start, with its total moment held at a whole number. Where a closed shell on a slab had orbitals that polarise easily, or a narrow gap, a start with opposed moments was tried too, and a triplet if that won, if the gap was narrow or, in r²SCAN+rVV10, if one atom had filled and empty levels close together. A molecule with a small gap was tried at other total moments. Other methods began from r²SCAN+rVV10's moments, and on a slab kept an open shell's total. The lowest state is given, and that search can miss a lower one. The values in HSE06-D3(BJ), rev-vdW-DF2 and RPBE are such single points on r²SCAN+rVV10's structures, and not those methods' own minima or saddles. RPBE has no dispersion term, so can put a state that dispersion binds, as it does a large adsorbed molecule, far too high. Short launches in RPBE start each run, seed its spins, and print the charges of r²SCAN+rVV10's orbitals, which they then hold still. Their energies and forces, of which VASP can warn, aren't used. HSE06's exact exchange is on VASP's coarser grid (PRECFOCK = Fast), which by an estimate puts about 1% of such cases off by 0.02 to 0.05 eV, or over 10% of a small value.", "search": "Paths were searched with the potential PET-MAD (PET-MAD-S 1.6, learned from r²SCAN without spin), with D3(BJ) added. From 2 choices of reacting atoms it relaxed 157 poses with the bonds half made, tried to climb from 8 of them to saddles, and drove the bonds from 16 other starts, and found 16 paths, repeats included. 2 of the lowest paths were then tried in DFT. The record gives one that runs downhill from the gas if there is one, and otherwise the lowest, preferring those without side reactions. Each saddle has a negative curvature in DFT, and was followed down on both sides. A lower path, or another reaction altogether, may exist. Any barrier between the gas and the path's start wasn't searched for in DFT. Beside those counts, a second search from 25 new starts, with another learned potential, offered DFT no further path. The lowest product was also sought by a second search, from new starts. Adsorbed forms were then sought again, by 114 relaxations on PET-MAD, this time also keeping those in which a proton passes to a base. DFT relaxed none of the new forms.", "clusters": "A value “on a cluster” is the slab's in HSE06-D3(BJ), plus the named method's less HSE06-D3(BJ)'s on H16N4O3Si4, which is cut from each structure around the reacting atoms, with H on its 10 cut bonds. A gas is its own cluster. Those runs are PySCF's, all-electron and scalar-relativistic (X2C), with density fitting and no counterpoise correction. The functionals are in x2c-TZVPPall with added diffuse functions, and the VV10 and rVV10 terms are evaluated on densities that were converged without them. CCSD(T) is on restricted Hartree–Fock orbitals in x2c-TZVPPall, with a frozen core, and without the empty natural orbitals that MP2 and HSE06 hardly fill. MP2 adds those orbitals and the step to x2c-QZVPPall with diffuse functions, without extrapolating. Whatever the cluster leaves out, such as most of a molecule's binding by dispersion, stays the hybrid's. As a test of the cut, the change from r²SCAN+rVV10 to HSE06-D3(BJ) in the barrier differs by 0.00 eV between cluster and slab, or 0% of that value. In six steps of deposition, ωB97M-V's values on a cluster lay a mean 0.07 eV (6%) from its values on the whole slab in our DFT code, mostly binding more, and 0.19 eV (25%) for one adsorption.", "zero_point_terms": "They are harmonic, from the vibrations of 15 atoms at and around the reacting bonds, with all the others held. DFT's are from central differences of 0.03 Å, which soften the turning of an X–H, so that a free H₂'s or HF's reads up to about 200i cm⁻¹. "}, "known_errors": ["Where 17 saddles from the same search were set against experiments, mostly for small molecules on silicon and metals, r²SCAN+rVV10's energy from the gas was off by 0.38 eV on average (70% of their mean size), and too low in 16. Against seven measured activation energies of eliminations from silanes, halodisilanes and germanes in the gas, r²SCAN+rVV10 with zero-point terms was off by 0.18 eV on average (8%), and missed our mark on the changes between like reactions (0.28 eV off, or about 100% of their mean size). On those molecules ωB97M-V (7%) and CCSD(T) (5%) met our marks. The highest step of one atom's removal didn't predict the measured activation energies of eight whole etches of Si and SiO₂, and missed our mark. Three of those, all by halogens or their atoms, had a stage for which no path to a stable product was found, and the other five were off by 0.8 eV on average (about 80%). These checks, and any counts of repeated searches, are from calculations in our DFT code, another code. The quickest 26 of 28 steps that were searched afresh in both codes had the same sort of outcome, though in one a search found only a part of the path. Their r²SCAN+rVV10 barriers and other energies differed by a mean 0.018 eV (under 2%), and by at most 0.05 eV but for two reaction energies (0.13 and 0.28 eV), whose searches probably found different products. The other 2 weren't compared.", "In a random 44 steps with a whole barrier, a harder search from another seed moved that by a mean 0.04 eV (3%), and lowered no highest saddle by over 0.05 eV, but in two it found only a barrier 0.3 or 0.5 eV (5 or 48%) higher. Of eight with a partial or stray path, it lowered one by 1.05 eV (75% of those barriers' mean). Of 11 with no barrier, it gave a saddle in one. ", "Energies are electronic ones, extrapolated to no smearing, with no zero-point, thermal or entropy terms and no spin–orbit coupling. They hold for this slab and coverage, and the slab's size wasn't varied for this case.", "A lower adsorbed form may still lie nearby. ", "A surface that earlier steps prepared may not be in its lowest form. "], "doubts": ["Some of these results are doubtful; see the notes after them."], "reacting_bonds": {"mechanism_searched": "The reacting Si atom gains OH, and the N atom from which it parts gains H.", "site_and_mechanism": "directly", "bonds_to_form": ["Si85–O154", "N79–H155"], "bonds_to_break": ["O154–H155", "Si85–N79"]}, "outcome": "One saddle was found on the path. The last earlier step costs about 1 eV or more in r²SCAN+rVV10, and the values here include the relief of any strain that it left.", "values": [{"quantity": "barrier", "definition": "The energy of the saddle less that of the adsorbed complex. The path itself starts 0.93 eV above the latter, and no barrier between those two was calculated.", "eV": {"r²SCAN+rVV10": 1.19, "CCSD(T) on a cluster": 1.33, "HSE06-D3(BJ)": 1.31, "rev-vdW-DF2": 1.21, "RPBE": 1.46, "ωB97M-V on a cluster": 1.29}, "agreement": "The slab's 3 methods with dispersion span 0.12 eV, or 10% of r²SCAN+rVV10's value.", "zero_point_term_to_add_eV": {"r²SCAN+rVV10": -0.04}}, {"quantity": "saddle's energy from the gas", "definition": "The energy of the saddle less that of the reactants apart. It's negative where the saddle lies below the gas's level.", "eV": {"r²SCAN+rVV10": 0.43, "CCSD(T) on a cluster": 0.64, "HSE06-D3(BJ)": 0.57, "rev-vdW-DF2": 0.48, "RPBE": 0.98, "ωB97M-V on a cluster": 0.58}, "agreement": "The slab's 3 methods with dispersion agree on the sign, and span 0.14 eV, or 33% of r²SCAN+rVV10's value. RPBE, without dispersion, has the same sign as r²SCAN+rVV10.", "zero_point_term_to_add_eV": {"r²SCAN+rVV10": 0.07}}, {"quantity": "reverse barrier", "definition": "The energy of the saddle less that of the path's end.", "eV": {"r²SCAN+rVV10": 2.18, "CCSD(T) on a cluster": 2.21, "HSE06-D3(BJ)": 2.12, "rev-vdW-DF2": 2.02, "RPBE": 2.57, "ωB97M-V on a cluster": 2.17}, "agreement": "The slab's 3 methods with dispersion span 0.16 eV, or 7% of r²SCAN+rVV10's value.", "zero_point_term_to_add_eV": {"r²SCAN+rVV10": 0.01}}, {"quantity": "adsorption energy", "definition": "The energy of the adsorbed complex less that of the reactants apart. It's negative where the gas binds, before it reacts. Only places near the reacting sites were searched.", "eV": {"r²SCAN+rVV10": -0.77, "CCSD(T) on a cluster": -0.69, "HSE06-D3(BJ)": -0.74, "rev-vdW-DF2": -0.72, "RPBE": -0.48, "ωB97M-V on a cluster": -0.71}, "agreement": "The slab's 3 methods with dispersion agree on the sign, and span 0.05 eV, or 6% of r²SCAN+rVV10's value. RPBE, without dispersion, has the same sign as r²SCAN+rVV10.", "zero_point_term_to_add_eV": {"r²SCAN+rVV10": 0.11}}, {"quantity": "reaction energy", "definition": "The energy of the path's end less that of the reactants apart. It's negative where the step releases energy. The product is the minimum in which this path ends, and may not be the lowest.", "eV": {"r²SCAN+rVV10": -1.75, "CCSD(T) on a cluster": -1.57, "HSE06-D3(BJ)": -1.55, "rev-vdW-DF2": -1.53, "RPBE": -1.59, "ωB97M-V on a cluster": -1.59}, "agreement": "The slab's 3 methods with dispersion agree on the sign, and span 0.22 eV, or 13% of r²SCAN+rVV10's value. RPBE, without dispersion, has the same sign as r²SCAN+rVV10.", "zero_point_term_to_add_eV": {"r²SCAN+rVV10": 0.06}}, {"quantity": "reaction energy to the lowest product found", "definition": "The same equation's energy, to the lowest product of a separate search over sites and conformers, which a learned potential proposed and DFT relaxed. No path to that product was calculated. This case's series take this value. Its route or site: directly. In it N79 is bonded to H155, Si43 and Si67; Si85 is bonded to O154, O133, O151 and N94; O154 is bonded to H156 and Si85; H155 is bonded to N79. The lowest product also has Si85–N99 parted, which its energy includes.", "eV": {"r²SCAN+rVV10": -1.94, "HSE06-D3(BJ)": -1.76, "rev-vdW-DF2": -1.73, "RPBE": -1.88}, "agreement": "The slab's 3 methods with dispersion agree on the sign, and span 0.21 eV, or 11% of r²SCAN+rVV10's value. RPBE, without dispersion, has the same sign as r²SCAN+rVV10."}], "rate_constants": {"about": "log₁₀ of rates in s⁻¹ over one saddle at one site, by harmonic transition-state theory. Each takes its method's energies, and r²SCAN+rVV10's quantum vibrations of the atoms that the zero-point terms cover, with those under 50 cm⁻¹ raised to that. The spread is that of the methods with dispersion. It isn't the whole error, since tunnelling, other paths, anharmonic motion and the other atoms' entropy are left out. None is given where a barrier is too low for the theory, or from a molecule that the method binds by under 3kT. They haven't been checked against measurements, and aren't rates of growth or etching.", "tables": [{"of": "From the gas over the saddle. It's for a free site and an ideal gas at 1 Torr, and holds while adsorbed molecules mostly desorb again. None is given where they would mostly fill the site.", "rates": [{"celsius": 25, "log10_per_second": {"r²SCAN+rVV10": null, "CCSD(T) on a cluster": -9.9, "HSE06-D3(BJ)": null, "rev-vdW-DF2": null, "RPBE": -15.6, "ωB97M-V on a cluster": null}}, {"celsius": 250, "log10_per_second": {"r²SCAN+rVV10": -2.9, "CCSD(T) on a cluster": -4.9, "HSE06-D3(BJ)": -4.2, "rev-vdW-DF2": -3.4, "RPBE": -8.2, "ωB97M-V on a cluster": -4.4}, "spread_in_decades": 2.0}, {"celsius": 600, "log10_per_second": {"r²SCAN+rVV10": -1.0, "CCSD(T) on a cluster": -2.2, "HSE06-D3(BJ)": -1.8, "rev-vdW-DF2": -1.3, "RPBE": -4.2, "ωB97M-V on a cluster": -1.9}, "spread_in_decades": 1.2}]}, {"of": "From the adsorbed complex over the saddle. The molecule can desorb instead, so this doesn't rank gases by how readily they react.", "rates": [{"celsius": 25, "log10_per_second": {"r²SCAN+rVV10": -7.1, "CCSD(T) on a cluster": -9.5, "HSE06-D3(BJ)": -9.1, "rev-vdW-DF2": -7.4, "RPBE": -11.7, "ωB97M-V on a cluster": -8.8}, "spread_in_decades": 2.4}, {"celsius": 250, "log10_per_second": {"r²SCAN+rVV10": 1.3, "CCSD(T) on a cluster": -0.1, "HSE06-D3(BJ)": 0.1, "rev-vdW-DF2": 1.1, "RPBE": -1.4, "ωB97M-V on a cluster": 0.3}, "spread_in_decades": 1.4}, {"celsius": 600, "log10_per_second": {"r²SCAN+rVV10": 5.7, "CCSD(T) on a cluster": 4.9, "HSE06-D3(BJ)": 5.0, "rev-vdW-DF2": 5.6, "RPBE": 4.1, "ωB97M-V on a cluster": 5.1}, "spread_in_decades": 0.8}]}, {"of": "Backwards from the path's end over the saddle.", "rates": [{"celsius": 25, "log10_per_second": {"r²SCAN+rVV10": -25.1, "CCSD(T) on a cluster": -25.7, "HSE06-D3(BJ)": -24.1, "rev-vdW-DF2": -22.4, "RPBE": -31.7, "ωB97M-V on a cluster": -25.0}, "spread_in_decades": 3.3}, {"celsius": 250, "log10_per_second": {"r²SCAN+rVV10": -9.3, "CCSD(T) on a cluster": -9.6, "HSE06-D3(BJ)": -8.8, "rev-vdW-DF2": -7.8, "RPBE": -13.1, "ωB97M-V on a cluster": -9.3}, "spread_in_decades": 1.8}, {"celsius": 600, "log10_per_second": {"r²SCAN+rVV10": -1.0, "CCSD(T) on a cluster": -1.2, "HSE06-D3(BJ)": -0.7, "rev-vdW-DF2": -0.1, "RPBE": -3.3, "ωB97M-V on a cluster": -1.0}, "spread_in_decades": 1.1}]}]}, "states": {"about": "All of these are r²SCAN+rVV10's, unless a key names another method. An atom's number is its place in the cell, and a bonded neighbour is any atom within about 1.3 times the sum of the covalent radii, which at a saddle can be a mere contact. Energies count from the surface before the step, with any arriving gas far away. An imaginary wavenumber is from DFT's curvature along a direction that the optimiser's model gave, so its size is roughly a lower limit. Stiff vibrations are the harmonic ones above 1300 cm⁻¹, of the atoms around the reacting bonds alone. A slab's gap and edges are those of the whole thin slab at its k-points, surface states and underside included, so they aren't the material's own. Where a molecule has no bound empty level, its LUMO is a state of its box. The dipole is the whole cell's, and is positive where its positive end is on top. Bader's charges are from VASP's smooth valence density, in basins that critic2 found, and in tests lay up to 0.23 e from those of our DFT code (about 6% of Si's, and 10% of H's). ", "in_order": [{"state": "the surface before the step", "is": "a minimum", "lengths_Å": {"Si85–N79": 1.8}, "stiff_vibrations_per_cm": [1635, 3292, 3298, 3573, 3827], "bonded_neighbours_Å": {"N79": "Si67 1.73, Si43 1.74, Si85 1.80", "Si85": "O133 1.71, O151 1.77, N79 1.80, N94 1.84, N99 1.90"}, "bader_charges_e": {"N79": -2.31, "Si85": 3.15}, "gap_eV": {"r²SCAN+rVV10": 4.61, "HSE06-D3(BJ)": 5.02}, "band_edges_from_the_vacuum_eV": {"r²SCAN+rVV10": {"highest_filled": -6.43, "lowest_empty": -1.81}, "HSE06-D3(BJ)": {"highest_filled": -7.06, "lowest_empty": -2.04}}, "dipole_e_Å": -1.08}, {"state": "the arriving gas", "is": "a molecule of H₂O", "lengths_Å": {"O154–H155": 0.96}, "stiff_vibrations_per_cm": [1629, 3778, 3882], "bonded_neighbours_Å": {"O154": "H155 0.96, H156 0.96", "H155": "O154 0.96"}, "bader_charges_e": {"O154": -1.25, "H155": 0.62}, "homo_lumo_gap_eV": {"r²SCAN+rVV10": 7.19, "HSE06-D3(BJ)": 7.95}}, {"state": "the adsorbed complex", "is": "a minimum off the path, the lowest that was found with the gas whole, which may lie at another site", "energy_eV": -0.77, "lengths_Å": {"O154–H155": 0.99, "O154–H143": 1.58, "H155–O151": 1.74}, "stiff_vibrations_per_cm": [1596, 1651, 3072, 3278, 3283, 3723, 3736, 3750], "bonded_neighbours_Å": {"H143": "O140 1.01", "O151": "H153 0.97, Si85 1.80", "O154": "H156 0.97, H155 0.99", "H155": "O154 0.99"}, "bader_charges_e": {"H143": 0.7, "O151": -1.45, "O154": -1.33, "H155": 0.69, "sum over the atoms from the gas": 0.01}, "gap_eV": {"r²SCAN+rVV10": 4.62, "HSE06-D3(BJ)": 5.03}, "dipole_e_Å": -1.04}, {"state": "the path's start", "is": "a minimum", "energy_eV": 0.16, "lengths_Å": {"Si85–O154": 2.05, "N79–H155": 2.6, "O154–H155": 0.97, "Si85–N79": 2.02}}, {"state": "the saddle", "is": "a saddle", "energy_eV": 0.43, "lengths_Å": {"Si85–O154": 1.89, "N79–H155": 1.68, "O154–H155": 1.03, "Si85–N79": 2.57}, "angles_deg": {"H155–O154–Si85": 90, "N79–Si85–O154": 68, "O154–H155–N79": 138, "Si85–N79–H155": 56}, "stiff_vibrations_per_cm": [1623, 1701, 2597, 3066, 3197, 3382, 3768, 3791], "bonded_neighbours_Å": {"N79": "Si67 1.69, Si43 1.69", "Si85": "O151 1.67, O133 1.71, O154 1.89, N94 1.78, N99 1.95", "O154": "H156 1.01, H155 1.03, Si85 1.89", "H155": "O154 1.03"}, "bader_charges_e": {"N79": -2.19, "Si85": 3.15, "O154": -1.43, "H155": 0.64, "sum over the atoms from the gas": -0.11}, "gap_eV": {"r²SCAN+rVV10": 4.59, "HSE06-D3(BJ)": 4.99}, "dipole_e_Å": -0.88}, {"state": "the path's end", "is": "a minimum", "energy_eV": -1.75, "lengths_Å": {"Si85–O154": 1.63, "N79–H155": 1.02, "O154–H155": 2.53, "Si85–N79": 3.81}, "stiff_vibrations_per_cm": [1573, 3456, 3468, 3572, 3576, 3621, 3732], "bonded_neighbours_Å": {"N79": "H155 1.02, Si67 1.70, Si43 1.70", "Si85": "O151 1.61, O154 1.63, O133 1.64, N94 1.77", "O154": "H156 0.97, Si85 1.63", "H155": "N79 1.02"}, "bader_charges_e": {"N79": -2.02, "Si85": 3.18, "O154": -1.5, "H155": 0.47, "sum over the atoms from the gas": -0.35}, "gap_eV": {"r²SCAN+rVV10": 4.64, "HSE06-D3(BJ)": 5.03}, "dipole_e_Å": -1.26, "other_bonds_since_the_reactants": "Si85–N99 parted"}]}, "structures": {"about": "Positions in Å of the reacting groups and the atoms that hold them, with the vacuum along +z. The minima and saddles are r²SCAN+rVV10's. The slab is periodic in its plane, so two bonded atoms may be printed a cell apart.", "the path's start": "Si43 1.52 2.17 10.18; Si67 2.66 -0.16 11.58; N79 1.86 1.35 11.67; Si85 1.47 2.11 13.50; N94 2.18 3.74 13.15; N99 -0.30 2.60 12.98; O133 2.78 1.20 14.16; O151 0.93 2.42 15.12; O154 0.41 0.38 13.77; H155 -0.08 0.19 12.96; H156 1.19 -0.28 13.65", "the saddle": "Si43 1.51 2.16 10.17; Si67 2.68 -0.18 11.55; N79 1.84 1.28 11.58; Si85 1.37 2.30 13.89; N94 2.13 3.78 13.27; N99 -0.36 2.70 13.07; O133 2.72 1.43 14.47; O151 0.73 2.63 15.40; O154 0.53 0.62 13.67; H155 0.67 0.68 12.64; H156 1.23 -0.09 13.80", "the path's end": "Si43 1.49 2.21 10.10; Si67 2.70 -0.22 11.55; N79 1.97 1.32 11.47; Si85 2.04 2.85 14.96; N94 2.26 3.88 13.55; N99 -0.28 2.53 12.97; O133 3.51 2.64 15.65; O151 0.91 3.44 15.95; O154 1.52 1.33 14.65; H155 2.09 1.94 12.27; H156 1.97 0.58 14.22"}, "notes_on_the_results": {"doubts": ["The crystal's own narrow channels run straight through the slab, to its held back. Its lowest empty level lies at its back.", "The path's start lies 0.93 eV above the adsorbed complex. No path up to it was converged, so a higher saddle may lie there.", "By the path's end, Si85–N99 parted too. The equation doesn't show that, and the energies include it."]}, "run_times": ["search for the lowest product with the learned potential PET-MAD and D3(BJ), 4 runs (153 to 156 atoms): 700 to 1,201 s each on 16 vCPUs (AMD EPYC, Intel Xeon).", "relaxations with the learned potential PET-MAD and D3(BJ) (153 atoms): 913 s on 8 vCPUs (AMD EPYC).", "search for the step's paths with the learned potential PET-MAD and D3(BJ) (156 atoms): 5,796 s on 16 vCPUs (AMD EPYC).", "starts for a second search with the learned potential PET-MAD and D3(BJ) (156 atoms): 520 s on 8 vCPUs (AMD EPYC).", "searches for saddles and their ends with a learned potential, and not DFT (156 atoms): 47 s on one shared H100.", "first guesses at the step's saddles with the learned potential PET-MAD and D3(BJ) (156 atoms): 565 s on 16 vCPUs (AMD EPYC).", "relaxations with a learned potential, and not DFT (156 atoms): 75 s on one shared H100.", "checks of the proposed structures with the learned potential PET-MAD and D3(BJ) (156 atoms): 36 s on 8 vCPUs (AMD EPYC).", "search for adsorbed complexes with the learned potential PET-MAD and D3(BJ) (156 atoms): 1,364 s on 16 vCPUs (AMD EPYC).", "single points of a molecule or a capped cluster in HSE06-D3(BJ), ωB97M-V, r²SCAN+rVV10, in a triple-zeta basis, in PySCF, 2 runs (3 to 24 atoms): 12 to 460 s each on 8 vCPUs (AMD EPYC).", "CCSD(T) of a molecule or a capped cluster in a triple-zeta basis, with MP2 in a quadruple-zeta one, in PySCF (24 atoms): 2,294 s on 16 vCPUs (AMD EPYC).", "CCSD(T) of a molecule or a capped cluster in a triple-zeta basis, with MP2 in a quadruple-zeta one, in PySCF (3 atoms): 6 s on 8 vCPUs (AMD EPYC).", "single points of a molecule or a capped cluster in HSE06-D3(BJ), ωB97M-V, r²SCAN+rVV10, in a triple-zeta basis, in PySCF, 3 runs (27 atoms): 147 to 239 s each on 16 vCPUs (AMD EPYC, Intel Xeon).", "CCSD(T) of a molecule or a capped cluster in a triple-zeta basis, with MP2 in a quadruple-zeta one, in PySCF, in which at least one calculation stopped for want of memory, 3 runs (27 atoms): 57 to 136 s each on 16 vCPUs (AMD EPYC, Intel Xeon).", "CCSD(T) of a molecule or a capped cluster in a triple-zeta basis, with MP2 in a quadruple-zeta one, in PySCF, 3 runs (27 atoms): 1,491 to 1,993 s each on 32 vCPUs (AMD EPYC)."]}